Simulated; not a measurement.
{"material": "amorphous SiO₂/largely crystalline HfO₂ with an oxide layer of 50% Ce and 50% Ti", "family": "dipole layers between amorphous silica and largely crystalline hafnia", "design": {"dopant": "Ti", "codopant": "Ce", "share": 50}, "added_cations_1e14_per_cm2": {"Ce": 3.63, "Ti": 3.63}, "method": "Learned potentials made this structure. NEP89 quenched the two films, and PET-MAD relaxed them, and then, with every mass set to 25 u, melted the middle of the stack at 5000 K, held it at 3200 K for 4.5 ps, cooled it to 1400 K in 9 ps and then to 100 K, and relaxed it. r²SCAN at 500 eV (PAW, Γ point, dipole correction) then relaxed it for up to 12 steps, towards 0.12 eV/Å. Atoms tagged 0 stayed where the potentials put them, and those tagged 2 moved as one body. The undoped stacks' and crystalline oxides' values were calculated beforehand in the DFT code, with the same PAW files. A threshold shift is the vacuum step of a blank, which is the same stack with a layer of HfO₂, less this stack's.", "check_against_measurements": "This method missed its check: for six elements, differences between mean shifts were 0.32 V off, where 0.25 was allowed and predicting no change gives 0.44. That supports a large change's direction, and not its size. The other quantities are unchecked. No measured shift was compared for Ce. Measured with Ti alone, in other stacks: about +0.25 V for 1 nm of its oxide (Maeng et al., Applied Physics Letters 96, 082905, 2010).", "limits": "There is no silicon channel, gate metal or fixed charge, and the layer was put at the interface by hand. The potentials have no explicit long-range electrostatics. PET-MAD's energies favour large dipoles more than r²SCAN's do, so it probably exaggerates differences between layers. The slab's free faces can set its gap. The melt's height is fixed by an assumed volume for each oxide, which the added thickness mostly repeats.", "note": "This is one small glass. Its step scatters from glass to glass by 0.6 to 1.2 V, depending on the layer, so only the mean of many is a prediction. A state's shares are as the DFT code divides it among the atoms, and another division would give other shares.", "zero_of_the_shifts": "The blank only adds HfO₂ to HfO₂, which should shift nothing, yet its vacuum step lies 0.26 ± 0.05 V from that of the stack with no layer, for an unknown cause. So the zero of these shifts is unsure by about that much, and those from the blank were mostly more negative than the measured ones.", "threshold_shift_of_all_cells_V": {"mean": -0.348, "standard_error": 0.055, "cells": 124, "mean_from_the_stack_with_no_layer": -0.085}, "r2SCAN": {"vacuum_step_hafnia_less_silica_eV": -1.048, "slab_gap_eV": 1.7, "highest_filled_state_shares": {"O": 0.95, "Si": 0.0, "Hf": 0.04, "Ce": 0.0, "Ti": 0.0}, "lowest_empty_state_shares": {"O": 0.04, "Si": 0.0, "Hf": 0.0, "Ce": 0.95, "Ti": 0.01}, "threshold_shift_V": -0.445, "largest_force_left_eV_per_angstrom": 0.172, "dopants": {"Ce": {"effective_coordination_number": 5.05, "oxygen_bond_angstrom": 2.201, "share_of_its_oxygens_on_Si": 0.15, "share_of_its_oxygens_on_Hf": 0.5}, "Ti": {"effective_coordination_number": 4.29, "oxygen_bond_angstrom": 1.862, "share_of_its_oxygens_on_Si": 0.29, "share_of_its_oxygens_on_Hf": 0.29}}, "Si_O_Si_bridges": 43, "oxygens_on_one_Si": 10, "O_O_bonds": 0}, "HSE06_on_that_structure": {"vacuum_step_hafnia_less_silica_eV": -1.117, "slab_gap_eV": 3.177}, "structure_from_the_learned_potentials": {"cell_angstrom": [10.5, 10.5, 29.0], "elements": "O Si Si O O Si Si O O Si O O Si O O O O O Si O O O O O O O O O Si O O Si O O O Si Si O O O Si O O O Si O O Si O O Si Si Si O Si O O O O Si O O Si Si Si O Si Si O O O O Hf Hf O Hf Hf O O O Hf Hf O O O O O O O O O O Hf O O O Hf Hf Hf O O O O O O Hf O Hf O O O O O O O O O Hf Hf Hf O O O Hf O O O Hf O O Hf Hf Hf O O Hf O O Hf O O Hf O Hf O O Ce O Ti O O O O O O O O O Ce O Ti Ce Ce Ti O Ti O O", "tags": "100010111110100100110000101010101110111100001000010111000110101000100110121112112212122212122221121221112221121211222221211111121211212222111122111111111111111111111111", "positions_angstrom": [[0.056, 0.223, 9.928], [2.773, 7.508, 6.107], [5.548, 6.995, 6.911], [3.584, 1.217, 7.852], [2.426, 1.374, 10.115], [3.217, 6.475, 8.618], [10.466, 4.502, 10.428], [6.735, 7.074, 15.941], [4.402, 10.322, 9.922], [4.576, 9.766, 11.442], [8.251, 2.445, 9.367], [2.497, 7.604, 7.707], [5.963, 8.345, 15.246], [8.548, 8.969, 5.949], [0.393, 4.509, 6.686], [1.489, 8.003, 12.221], [6.854, 7.806, 7.423], [10.115, 5.268, 9.049], [3.838, 1.259, 9.427], [4.568, 8.116, 11.436], [9.142, 8.653, 8.52], [6.147, 5.694, 6.15], [2.276, 0.732, 5.72], [8.913, 0.657, 7.486], [7.247, 1.926, 14.975], [10.33, 0.14, 5.342], [2.136, 3.589, 13.973], [8.212, 4.478, 7.393], [0.916, 1.461, 10.628], [4.796, 1.503, 5.57], [9.111, 4.225, 11.254], [2.027, 4.667, 6.64], [0.663, 8.13, 9.789], [8.444, 10.427, 12.6], [4.74, 2.527, 9.912], [0.05, 9.358, 8.94], [5.332, 4.007, 9.608], [3.456, 10.266, 12.527], [7.611, 8.314, 11.35], [3.562, 6.171, 12.763], [6.69, 4.342, 6.85], [7.545, 0.778, 5.226], [4.416, 7.71, 5.955], [2.776, 3.269, 6.23], [7.501, 9.973, 11.353], [5.593, 3.934, 7.993], [2.401, 5.958, 5.672], [9.656, 5.201, 7.501], [9.346, 6.672, 6.89], [7.339, 2.49, 11.997], [8.824, 0.057, 5.954], [4.558, 6.423, 11.511], [1.37, 7.172, 10.869], [1.071, 1.414, 12.242], [1.202, 10.078, 6.047], [2.55, 5.073, 8.128], [4.798, 6.534, 8.272], [0.822, 5.659, 11.174], [4.451, 5.147, 10.399], [6.364, 1.635, 5.983], [6.763, 4.304, 10.249], [6.475, 1.238, 7.565], [7.907, 3.284, 10.733], [3.366, 1.736, 6.337], [7.773, 1.135, 8.549], [0.888, 9.844, 7.638], [7.144, 7.347, 12.58], [8.456, 7.984, 7.215], [6.737, 3.186, 5.738], [2.841, 6.884, 10.146], [7.589, 0.061, 9.812], [1.851, 8.677, 5.454], [4.566, 2.969, 19.629], [4.559, 2.03, 23.348], [6.007, 10.342, 11.896], [8.052, 2.995, 19.621], [1.096, 8.217, 19.628], [2.808, 0.881, 23.772], [2.831, 9.646, 20.145], [2.829, 7.1, 19.874], [2.806, 9.947, 22.245], [6.311, 9.946, 22.243], [2.736, 4.716, 16.292], [4.559, 3.283, 21.766], [8.325, 6.677, 13.477], [6.311, 8.573, 23.713], [9.809, 8.572, 23.724], [8.07, 8.535, 21.762], [9.829, 9.618, 20.032], [2.807, 6.134, 23.774], [6.288, 9.677, 20.123], [4.559, 0.558, 21.957], [9.806, 4.692, 22.249], [8.058, 5.81, 21.954], [6.31, 0.881, 23.771], [6.268, 7.135, 19.955], [8.1, 8.238, 19.676], [4.558, 7.28, 23.345], [2.863, 5.597, 18.306], [1.051, 8.534, 21.762], [8.061, 3.285, 21.765], [7.518, 4.422, 15.178], [7.924, 9.569, 18.161], [9.779, 1.884, 19.546], [1.058, 0.561, 21.956], [2.805, 4.694, 22.252], [4.557, 5.808, 21.959], [1.036, 2.957, 19.642], [6.384, 4.421, 20.105], [6.31, 3.322, 23.719], [2.772, 4.391, 20.009], [8.061, 0.561, 21.953], [4.369, 8.37, 15.339], [9.742, 4.399, 20.04], [1.058, 3.283, 21.769], [2.804, 8.573, 23.713], [6.308, 6.132, 23.772], [8.061, 2.028, 23.347], [6.308, 4.694, 22.248], [6.26, 5.711, 18.499], [4.56, 8.533, 21.762], [9.87, 7.125, 19.856], [7.911, 4.204, 17.937], [8.026, 0.154, 14.554], [6.332, 8.283, 13.641], [1.26, 9.557, 18.092], [6.346, 1.846, 19.861], [8.06, 7.28, 23.344], [9.606, 5.902, 16.248], [9.804, 3.32, 23.723], [6.234, 0.324, 18.441], [2.895, 0.346, 18.521], [1.055, 7.281, 23.346], [4.559, 6.795, 18.082], [9.805, 6.129, 23.774], [9.809, 9.942, 22.247], [9.808, 0.877, 23.774], [1.056, 5.809, 21.958], [4.533, 8.201, 19.657], [4.665, 4.322, 18.191], [1.368, 1.632, 17.854], [9.876, 5.722, 18.329], [2.808, 3.323, 23.724], [1.058, 2.027, 23.351], [7.752, 1.67, 17.734], [9.761, 2.771, 16.125], [2.832, 8.312, 13.82], [4.554, 9.581, 18.165], [2.656, 1.6, 13.262], [2.79, 1.842, 19.929], [4.351, 2.31, 13.042], [4.542, 1.557, 18.08], [9.516, 10.485, 15.755], [6.644, 9.756, 15.682], [4.831, 4.671, 14.573], [0.53, 3.0, 10.167], [1.125, 6.75, 18.099], [2.287, 1.119, 14.907], [9.822, 0.238, 17.893], [8.044, 6.711, 18.281], [8.064, 3.008, 16.364], [6.066, 3.372, 13.516], [1.456, 2.983, 16.052], [3.086, 5.121, 14.425], [6.117, 6.177, 12.062], [8.186, 6.113, 15.243], [0.954, 4.206, 18.076], [2.149, 6.726, 14.817]]}, "structure_after_r2SCAN": {"cell_angstrom": [10.5, 10.5, 29.0], "elements": "O Si Si O O Si Si O O Si O O Si O O O O O Si O O O O O O O O O Si O O Si O O O Si Si O O O Si O O O Si O O Si O O Si Si Si O Si O O O O Si O O Si Si Si O Si Si O O O O Hf Hf O Hf Hf O O O Hf Hf O O O O O O O O O O Hf O O O Hf Hf Hf O O O O O O Hf O Hf O O O O O O O O O Hf Hf Hf O O O Hf O O O Hf O O Hf Hf Hf O O Hf O O Hf O O Hf O Hf O O Ce O Ti O O O O O O O O O Ce O Ti Ce Ce Ti O Ti O O", "tags": "100010111110100100110000101010101110111100001000010111000110101000100110121112112212122212122221121221112221121211222221211111121211212222111122111111111111111111111111", "positions_angstrom": [[0.031, 0.25, 9.845], [2.773, 7.508, 6.107], [5.548, 6.995, 6.911], [3.584, 1.217, 7.852], [2.49, 1.27, 10.223], [3.217, 6.475, 8.618], [10.5, 4.462, 10.396], [6.883, 6.619, 15.603], [4.48, 10.27, 9.846], [4.647, 9.526, 11.286], [8.301, 2.438, 9.313], [2.497, 7.604, 7.707], [6.139, 7.964, 15.085], [8.548, 8.969, 5.949], [0.393, 4.509, 6.686], [1.399, 7.91, 12.252], [6.854, 7.806, 7.423], [10.115, 5.268, 9.049], [3.873, 1.208, 9.422], [4.775, 7.924, 11.099], [9.142, 8.653, 8.52], [6.147, 5.694, 6.15], [2.276, 0.732, 5.72], [8.913, 0.657, 7.486], [7.257, 1.351, 14.722], [10.33, 0.14, 5.342], [2.168, 3.278, 13.687], [8.212, 4.478, 7.393], [0.914, 1.433, 10.558], [4.796, 1.503, 5.57], [9.167, 4.12, 11.232], [2.027, 4.667, 6.64], [0.643, 8.15, 9.825], [8.569, 10.251, 12.388], [4.758, 2.489, 9.892], [0.05, 9.358, 8.94], [5.358, 3.966, 9.61], [3.445, 9.871, 12.333], [7.763, 8.131, 11.186], [3.557, 6.147, 12.671], [6.69, 4.342, 6.85], [7.545, 0.778, 5.226], [4.416, 7.71, 5.955], [2.776, 3.269, 6.23], [7.56, 9.798, 11.212], [5.593, 3.934, 7.993], [2.401, 5.958, 5.672], [9.656, 5.201, 7.501], [9.346, 6.672, 6.89], [7.432, 2.272, 11.878], [8.824, 0.057, 5.954], [4.68, 6.343, 11.534], [1.344, 7.131, 10.86], [0.963, 1.26, 12.16], [1.202, 10.078, 6.047], [2.55, 5.073, 8.128], [4.798, 6.534, 8.272], [0.812, 5.613, 11.179], [4.514, 5.122, 10.4], [6.364, 1.635, 5.983], [6.781, 4.22, 10.302], [6.475, 1.238, 7.565], [7.957, 3.204, 10.706], [3.366, 1.736, 6.337], [7.773, 1.135, 8.549], [0.888, 9.844, 7.638], [7.43, 7.163, 12.455], [8.456, 7.984, 7.215], [6.737, 3.186, 5.738], [2.772, 6.846, 10.115], [7.568, 0.01, 9.741], [1.851, 8.677, 5.454], [4.778, 2.208, 19.181], [4.756, 1.257, 22.898], [6.069, 10.07, 11.846], [8.239, 2.222, 19.203], [1.285, 7.507, 19.176], [3.005, 0.109, 23.322], [3.01, 8.911, 19.685], [3.027, 6.382, 19.462], [3.002, 9.175, 21.795], [6.508, 9.173, 21.793], [2.901, 4.219, 15.949], [4.755, 2.51, 21.316], [8.561, 6.307, 13.244], [6.508, 7.8, 23.263], [10.006, 7.799, 23.274], [8.266, 7.762, 21.311], [10.07, 8.882, 19.572], [3.003, 5.361, 23.323], [6.461, 8.912, 19.625], [4.756, -0.214, 21.507], [10.003, 3.919, 21.799], [8.255, 5.038, 21.503], [6.506, 0.108, 23.321], [6.466, 6.376, 19.546], [8.281, 7.505, 19.235], [4.755, 6.508, 22.895], [3.068, 4.916, 17.941], [1.247, 7.762, 21.311], [8.258, 2.512, 21.314], [7.596, 3.897, 14.903], [8.189, 8.86, 17.761], [9.984, 1.143, 19.126], [1.254, -0.211, 21.506], [3.002, 3.921, 21.801], [4.754, 5.035, 21.508], [1.239, 2.224, 19.206], [6.576, 3.649, 19.668], [6.507, 2.55, 23.269], [2.956, 3.637, 19.575], [8.257, -0.211, 21.503], [4.588, 7.91, 14.748], [9.948, 3.654, 19.614], [1.254, 2.51, 21.319], [3.001, 7.801, 23.263], [6.505, 5.36, 23.322], [8.257, 1.256, 22.896], [6.505, 3.922, 21.798], [6.45, 4.977, 18.107], [4.756, 7.76, 21.311], [10.043, 6.396, 19.435], [8.154, 3.505, 17.566], [8.055, -0.443, 14.303], [7.001, 8.28, 13.648], [1.472, 8.839, 17.584], [6.54, 1.085, 19.368], [8.257, 6.508, 22.894], [9.808, 5.234, 15.841], [10.001, 2.548, 23.273], [6.42, -0.44, 17.882], [3.078, -0.359, 18.073], [1.252, 6.509, 22.896], [4.768, 6.079, 17.663], [10.002, 5.356, 23.323], [10.005, 9.17, 21.796], [10.005, 0.105, 23.324], [1.253, 5.036, 21.507], [4.737, 7.486, 19.218], [4.863, 3.593, 17.764], [1.553, 0.96, 17.41], [10.055, 5.003, 17.941], [3.005, 2.55, 23.274], [1.254, 1.255, 22.901], [8.0, 0.978, 17.305], [9.912, 2.073, 15.628], [2.578, 8.123, 13.968], [4.698, 8.838, 17.704], [2.697, 1.123, 12.89], [2.991, 1.096, 19.497], [4.313, 1.913, 12.697], [4.722, 0.832, 17.608], [9.61, 9.682, 15.345], [6.594, 9.379, 15.769], [4.853, 4.355, 14.143], [0.624, 2.985, 10.093], [1.308, 6.035, 17.705], [2.42, 0.62, 14.577], [10.033, -0.448, 17.48], [8.217, 6.002, 17.81], [8.242, 2.386, 15.987], [6.041, 2.839, 13.407], [1.583, 2.463, 15.648], [3.091, 4.825, 14.144], [6.192, 6.152, 12.176], [8.339, 5.576, 14.958], [1.114, 3.506, 17.651], [2.104, 6.352, 14.735]]}, "run_times": ["melt and quench of 2 cells with the learned potential PET-MAD, 64 runs (168 atoms): 2,435 to 5,540 s each on 4 vCPUs (AMD EPYC, Intel Xeon).", "r²SCAN relaxation, 128 runs (168 atoms): 388 to 6,854 s each on 16 vCPUs (AMD EPYC, Intel Xeon).", "HSE06 single point, 3 runs (168 atoms): 588 to 840 s each on 16 vCPUs (AMD EPYC)."]}